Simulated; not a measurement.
{"formula": "MnCr2VTe6", "space_group": "R3", "property": "magnetic moments under pressure", "method": {"name": "r²SCAN+rVV10, from cells of slightly less and more volume with the shape and atoms relaxed, at 0 K", "program": "dft", "known_error": "In our tests of r²SCAN on three strongly magnetic metals, the net moment's fall with pressure was within 12% of the measured one in two of them, but three times too small in YFe₂, and in 29 crystals whose d ln m/d ln V was 1 or more, another meta-GGA found no magnetic order in half, and typically differed by a factor of two in the rest."}, "notes": ["The values leave out spin–orbit coupling.", "The remaining notes are on the crystal's structure and ground state.", "r²SCAN+rVV10 can give a metal moments that are too large, or that the real one lacks, and can choose the wrong order."], "caution": "Some of these results are doubtful; see the notes after them.", "structure": {"cell": {"a": 6.936, "c": 18.288}, "sites": [["Mn", "3a", 0, 0, 0], ["Cr", "3a", 0, 0, 0.1876], ["Cr", "3a", 0, 0, 0.6876], ["V", "3a", 0, 0, 0.4977], ["Te", "9b", -0.0017, 0.3154, 0.095], ["Te", "9b", 0.0195, 0.669, 0.2607]], "relaxed_in": "r²SCAN+rVV10", "starting_structure": "a calculated one from the Alexandria database"}, "values": {"log_moment_slope_with_log_volume": 0.6, "hydrostatic_bulk_modulus_GPa": 60.0}, "ground_state": {"method": "r²SCAN+rVV10", "program": "dft", "energy_above_hull_meV_per_atom": 64, "magnetic_order": "ferromagnetic"}, "notes_on_the_results": {"notes": ["With 2% less and more volume (steps of 0.02 in ln V), and the shape and atoms relaxed, in the same magnetic order, the pressure changes by +1.25 and −1.15 GPa, which is a bulk modulus of 60.0 GPa. Each 1% of volume changes a by 0.29% and c by 0.42%.", "The integral of the spin density's size, which is 1.57 μB per atom, changes by −1.19% when squeezed and by +1.21% when stretched, so d ln m/d ln V is 0.60. The net moment changes by +0.002 and −0.004 μB per formula unit.", "Its elastic constants didn't settle whether the structure is mechanically stable, and these results are for it with its symmetry kept."]}, "run_times": {"this_property": ["r²SCAN+rVV10 relaxation in a fixed cell, 5 runs (10 atoms, 7×7×7 k-mesh, spin-polarised): from 29 s (2 steps) to 86 s (4 steps) on 16 vCPUs, summing to 3.9 min."]}}